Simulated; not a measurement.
{"formula": "Hf3NiIr2Zn2Al", "space_group": "Amm2", "property": "relaxed structure and formation energy", "method": {"name": "r²SCAN", "program": "dft", "known_error": "On alloys and other crystals with few anions or none in our tests, it missed measured formation enthalpies by 0.05 eV per atom and volumes by 1.5% on average. Its competing phases and elements may have used any of our builds. Put on one zero, their energies agreed within 0.13 meV per atom in nine of ten, but about one magnetic run in fifty ended in another state."}, "notes": ["The values with spin–orbit coupling rest on a further run, with no atom moved. All the others leave it out.", "The hull is built from a list of measured and predicted phases of these elements, in the same method. Most of those were relaxed by a learned potential and then loosely by DFT, which in a few left the potential's cell as it was.", "In our tests the cohesive energies of 22 transition metals missed by 0.4 eV per atom on average, and a compound carries its elements' errors in proportion.", "The states at the Fermi level are averaged over about 0.1 eV.", "A label such as Hf1 counts that element's sites, in the structure's order.", "Our list of phases has no other structure of this formula, so none was compared."], "structure": {"cell": {"a": 3.246, "b": 12.523, "c": 7.176}, "sites": [["Hf", "2a", 0, 0, 0], ["Hf", "4d", 0, 0.2011, 0.4176], ["Ni", "2a", 0, 0, 0.6077], ["Ir", "4e", 0.5, 0.1633, 0.1168], ["Zn", "4e", 0.5, 0.1291, 0.7388], ["Al", "2b", 0.5, 0, 0.3609]], "relaxed_in": "r²SCAN", "before_relaxation": {"source": "a calculated one from the Open Quantum Materials Database", "space_group": "Amm2", "cell": {"a": 3.455, "b": 12.309, "c": 7.028}, "sites": [["Hf", "2a", 0, 0, 0], ["Hf", "4d", 0, 0.2038, 0.4013], ["Ni", "2a", 0, 0, 0.5946], ["Ir", "4e", 0.5, 0.1636, 0.1062], ["Zn", "4e", 0.5, 0.1255, 0.725], ["Al", "2b", 0.5, 0, 0.3559]]}}, "values": {"formation_energy_eV_per_atom": -0.736, "energy_above_hull_meV_per_atom": 38, "cohesive_energy_eV_per_atom": 5.68, "band_gap_eV": 0.0, "states_at_fermi_level_per_eV_per_atom": 0.53, "unenhanced_sommerfeld_coefficient_mJ_per_K2_per_mol_of_atoms": 1.24, "density_g_per_cm3": 12.94, "volume_Å3_per_atom": 16.21, "magnetic_order": "none", "formation_energy_with_spin_orbit_eV_per_atom": -0.739, "band_gap_with_spin_orbit_eV": 0.0, "states_at_fermi_level_with_spin_orbit_per_eV_per_atom": 0.53, "dimensions_of_bonding": 3, "is_polar": true, "nearest_neighbours_Å": {"Ni–Al": 2.4, "Ni–Zn": 2.48, "Ir–Al": 2.69, "Hf–Ir": 2.74}, "neighbours": {"Hf1": "4 Ir at 2.74 Å, 1 Ni at 2.82 Å, 4 Zn at 2.96 Å, 2 Al at 3.06 Å and 2 Hf at 3.25 Å", "Hf2": "4 Ir (2 at 2.74 and 2 at 2.75 Å), 1 Ni at 2.86 Å, 4 Zn (2 at 2.96 and 2 at 2.97 Å), 2 Al at 3.02 Å and 2 Hf at 3.25 Å", "Ni": "2 Al at 2.40 Å, 4 Zn at 2.48 Å and 3 Hf (1 at 2.82 and 2 at 2.86 Å)", "Ir": "1 Al at 2.69 Å, 6 Hf (4 at 2.74 and 2 at 2.75 Å), 2 Zn at 2.74 and 2.75 Å and 2 Ir at 3.25 Å", "Zn": "2 Ni at 2.48 Å (82° apart), 2 Ir at 2.74 and 2.75 Å and 6 Hf (4 at 2.96 and 2 at 2.97 Å)", "Al": "2 Ni at 2.40 Å (85° apart), 2 Ir at 2.69 Å and 6 Hf (4 at 3.02 and 2 at 3.06 Å)"}, "shortest_distances_of_other_pairs_Å": {"Zn–Al": 3.16, "Zn–Zn": 3.23, "Ni–Ni": 3.25, "Al–Al": 3.25}, "lowest_mixture_of_other_formulas": [{"formula": "HfIrZn", "space_group": "Cmcm", "share_of_atoms": 0.667, "formation_energy_eV_per_atom": -0.824, "structure_is_from": "OQMD"}, {"formula": "HfNiAl", "space_group": "P-62m", "share_of_atoms": 0.333, "formation_energy_eV_per_atom": -0.674, "structure_is_from": "the Materials Project"}], "energy_above_that_mixture_meV_per_atom": 38}, "notes_on_the_results": {"notes": ["DFT reaches this structure both by itself and after a learned potential has taken the relaxation's first steps. No distortion of lower symmetry was looked for, except any that an order of spins or orbitals brings, so the crystal may be unstable against one.", "The formation energy is relative to hcp Hf, ferromagnetic fcc Ni, fcc Ir, hcp Zn and fcc Al.", "No lower state came from starting with parallel spins."]}, "run_times": {"relaxation_and_ground_state": ["The learned potential PET-OMat, first guess at the structure, which DFT may not use (9 atoms): 9 s on 4 vCPUs (Intel Xeon).", "r²SCAN single point, 6 runs (9 atoms): from 17 s (210 k-points, light settings) to 35 s (600 k-points) on 4 vCPUs (AMD EPYC), summing to 2.5 min.", "r²SCAN relaxation, 2 runs (9 atoms): 15 s (240 k-points, 6 steps) and 24 s (600 k-points, 4 steps) on 16 vCPUs (AMD EPYC).", "r²SCAN relaxation (9 atoms, 120 k-points, 5 steps): 22 s on 4 vCPUs (AMD EPYC).", "r²SCAN single point with band energies (9 atoms, 288 k-points, bands at 256 k-points): 23 s on 16 vCPUs (AMD EPYC).", "r²SCAN single point with density of states (9 atoms, 144 k-points, 1,152-point k-mesh for the density of states): 18 s on 16 vCPUs (AMD EPYC).", "r²SCAN+SOC single point with density of states (9 atoms, 144 k-points, 1,152-point k-mesh for the density of states): 43 s on 16 vCPUs (AMD EPYC).", "Together these used 45 vCPU-minutes."]}}